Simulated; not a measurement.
{"series": "Ta through openings in monolayer 1H-MoS₂", "what_changes": "the opening", "about": "These values are gathered from the members' own records, and the series may have further members that aren't given here. A pair of members is compared in the methods that have both. The methods disagree on it if two put it in opposite orders, each by more than any stated margin, and it's otherwise too close to tell if one is within that margin. Signs are counted likewise. A percentage is null where the mean size is within the margin. Agreement between methods doesn't show that they're right.", "quantities": [{"quantity": "the barrier for one neutral atom to pass through, from where it lands on the upper face (0 where it falls into the opening; a low one can hide a deep trap, as it leaves out the energy to get away), in eV"}, {"quantity": "the atom's binding energy in the deepest minimum that was found at the opening with the sheet's atoms in their places, from the free atom (positive where it binds), in eV", "methods_and_checks": ["Plane-wave PAW DFT in our DFT code, on a neutral, free-standing sheet. r²SCAN+rVV10 (in TaS₂ and NbS₂, rev-vdW-DF2) relaxed the minima and paths, which the learned potential PET-MAD-S 1.6 proposed, and the other functionals are single points at its structures. The barriers are unchecked, as we found no measured one for a metal's passage through a known opening. Against related measurements, mostly on supported sheets or bulk crystals, r²SCAN+rVV10 missed two of our marks. Taking a top under the free atom's energy plus 0.3 eV as passable, it gave 4 of 5 reported outcomes (3 of them inferred with DFT's help), but not the only one that was blocked, Au at bilayer silica. For K on graphene it gave a binding 46% (0.46 eV) stronger, and a height just over 7% lower, than those on graphite, against marks of 25% and 7%. It met our marks on 6 bond lengths in graphene's holes (1.2% off on average; 4 are EXAFS fits of N-doped carbon powders) and on adatoms' sites and magnetism (5 of 6 right, but not Co's site). The search can miss a lower path or minimum. A second one, with other random starts and twice the effort, moved 5 of 58 random cases' barriers by over 0.1 eV: one down by 0.4 eV (53%), and four up by 8 to 14%. Another learned potential led DFT to a barrier over 0.1 eV lower in 2 of 27 (by 4 to 5%), and to such a deeper minimum in 1 of 28 (by 7% of its binding). Cells about twice as large moved 10 barriers by 0.05 eV on average (1.5% of their mean, but 45% of the smallest), and their binding energies by up to 7%, though the cases that depend most on the k-mesh weren't among them. In 4 cases VASP, on the same structures, differed by up to 0.02 eV in the barrier (at most 8%) and up to 0.13 eV in the binding energy (29% of that one)."], "members": [{"member": "Nb in place of one Mo", "note": "In r²SCAN+rVV10 a minimum with an atom of the sheet out of its place lies 1.2 eV deeper.", "r²SCAN+rVV10": 4.83, "HSE06+rVV10": 4.92, "rev-vdW-DF2": 4.9, "RPBE": 4.08}, {"member": "O in place of both S atoms of one column", "note": "In r²SCAN+rVV10 a minimum with an atom of the sheet out of its place lies 0.42 eV deeper.", "r²SCAN+rVV10": 5.51, "HSE06+rVV10": 5.64, "rev-vdW-DF2": 5.41, "RPBE": 4.43}, {"member": "O in place of one S of the upper face", "note": "In r²SCAN+rVV10 a minimum with an atom of the sheet out of its place lies 1.21 eV deeper.", "r²SCAN+rVV10": 4.97, "HSE06+rVV10": 5.09, "rev-vdW-DF2": 4.86, "RPBE": 3.94}, {"member": "Re in place of one Mo", "note": "In r²SCAN+rVV10 a minimum with an atom of the sheet out of its place lies 0.55 eV deeper.", "r²SCAN+rVV10": 6.08, "HSE06+rVV10": 6.12, "rev-vdW-DF2": 6.0, "RPBE": 5.13}, {"member": "a 21.8° tilt boundary of pentagons and heptagons, with Mo–Mo bonds", "r²SCAN+rVV10": 7.68, "HSE06+rVV10": 8.37, "rev-vdW-DF2": 7.42, "RPBE": 6.33}, {"member": "a 21.8° tilt boundary of pentagons and heptagons, with S–S bonds", "r²SCAN+rVV10": 9.96, "HSE06+rVV10": 10.6, "rev-vdW-DF2": 9.74, "RPBE": 8.52}, {"member": "no defect", "note": "In r²SCAN+rVV10 a minimum with an atom of the sheet out of its place lies 1.98 eV deeper.", "r²SCAN+rVV10": 3.36, "HSE06+rVV10": 3.42, "rev-vdW-DF2": 3.41, "RPBE": 2.53}, {"member": "one Mo vacancy", "r²SCAN+rVV10": 16.2, "HSE06+rVV10": 17.04, "rev-vdW-DF2": 15.63, "RPBE": 14.6}, {"member": "one S vacancy in the upper face", "note": "In r²SCAN+rVV10 a minimum with an atom of the sheet out of its place lies 0.67 eV deeper.", "r²SCAN+rVV10": 6.29, "HSE06+rVV10": 6.46, "rev-vdW-DF2": 6.22, "RPBE": 5.28}, {"member": "two S vacancies, one in each face and as close as they can be", "r²SCAN+rVV10": 6.48, "HSE06+rVV10": 6.82, "rev-vdW-DF2": 6.42, "RPBE": 5.45}, {"member": "two neighbouring S vacancies in the upper face", "note": "In r²SCAN+rVV10 a minimum with an atom of the sheet out of its place lies 0.11 eV deeper.", "r²SCAN+rVV10": 7.14, "HSE06+rVV10": 7.3, "rev-vdW-DF2": 7.04, "RPBE": 6.14}, {"member": "a vacancy of one Mo and three of its S neighbours (cut from the upper face)", "r²SCAN+rVV10": 9.92, "HSE06+rVV10": 10.02, "rev-vdW-DF2": 9.83, "RPBE": 9.02}, {"member": "two neighbouring empty S columns", "note": "In r²SCAN+rVV10 a minimum with an atom of the sheet out of its place lies 0.13 eV deeper. In its deepest minimum the guest has taken the site of one Mo, which it has pushed 2.2 Å away. That minimum still counts, as that atom keeps at least half of its bonds.", "r²SCAN+rVV10": 7.59, "HSE06+rVV10": 8.02, "rev-vdW-DF2": 7.3, "RPBE": 6.44}, {"member": "three empty S columns about one ring", "note": "In its deepest minimum the guest has taken the site of one Mo, which it has pushed 2.1 Å away. That minimum still counts, as that atom keeps at least half of its bonds.", "r²SCAN+rVV10": 8.22, "HSE06+rVV10": 8.25, "rev-vdW-DF2": 8.27, "RPBE": 7.29}, {"member": "a vacancy of one Mo and all its six S neighbours", "r²SCAN+rVV10": 9.85, "HSE06+rVV10": 9.42, "rev-vdW-DF2": 9.87, "RPBE": 9.3}], "agreement": {"margin": 0.1, "all methods": {"on_each_member's_sign": {"agree": 15, "disagree": 0}, "on_each_pair's_order": {"agree": 99, "disagree": 6}}, "HSE06+rVV10 against r²SCAN+rVV10": {"on_each_member's_sign": {"agree": 15, "disagree": 0}, "on_each_pair's_order": {"agree": 101, "disagree": 1, "too_close_to_tell": 3}, "mean_difference": 0.227, "mean_absolute_difference_as_percent_of_the_mean_size": 3.7, "mean_absolute_difference_in_changes_between_members_as_percent_of_their_mean_size": 10.6}, "rev-vdW-DF2 against r²SCAN+rVV10": {"on_each_member's_sign": {"agree": 15, "disagree": 0}, "on_each_pair's_order": {"agree": 100, "disagree": 1, "too_close_to_tell": 4}, "mean_difference": -0.117, "mean_absolute_difference_as_percent_of_the_mean_size": 1.9, "mean_absolute_difference_in_changes_between_members_as_percent_of_their_mean_size": 5.4}, "RPBE against r²SCAN+rVV10": {"on_each_member's_sign": {"agree": 15, "disagree": 0}, "on_each_pair's_order": {"agree": 100, "disagree": 2, "too_close_to_tell": 3}, "mean_difference": -1.04, "mean_absolute_difference_as_percent_of_the_mean_size": 13.7, "mean_absolute_difference_in_changes_between_members_as_percent_of_their_mean_size": 9.1}}}]}